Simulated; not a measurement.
{"formula": "C11H15N3O3S", "space_group": "P-1", "property": "band gap", "method": {"name": "HSE06, without phonons or spin–orbit coupling, but for the values that name the coupling", "program": "dft", "known_error": "In our tests on crystals of molecules or rare-gas atoms, HSE06's gap was 2 to 4.6 eV narrower than our G₀W₀'s and 3.8 narrower than one measured band gap, though 0.3 above one edge of absorption."}, "notes": ["Coordinates of k are in the reciprocal axes of the conventional cell."], "values": {"band_gap_eV": 4.06, "gap_type": "indirect", "valence_top_at": "zone-boundary point k = (0, 0.5, 0.5)", "conduction_bottom_at": "zone-boundary point k = (0.5, −0.5, 0)", "least_direct_gap_eV": 4.24, "least_direct_gap_at": "zone-boundary point k = (0.5, −0.5, 0)", "band_gap_with_spin_orbit_eV": 4.06}, "structure": {"cell": {"a": 5.479, "b": 10.457, "c": 10.515, "alpha": 82.62, "beta": 76.16, "gamma": 88.64}, "sites": [["C", "2i", -0.0031, 0.2037, 0.4228], ["C", "2i", 0.009, 0.2355, 0.5557], ["C", "2i", 0.015, 0.4827, 0.8394], ["C", "2i", 0.0756, 0.7426, 0.0772], ["C", "2i", 0.1495, 0.6134, 0.0886], ["C", "2i", 0.167, 0.2264, 0.8568], ["C", "2i", 0.1525, 0.0789, 0.2259], ["C", "2i", 0.1692, 0.1093, 0.3581], ["C", "2i", 0.2572, 0.4491, 0.7759], ["C", "2i", 0.2543, 0.8436, -0.0057], ["C", "2i", 0.3343, 0.3212, 0.7831], ["H", "2i", -0.0332, 0.0388, 0.2328], ["H", "2i", 0.0442, 0.4176, 0.1675], ["H", "2i", -0.0386, 0.3357, 0.5681], ["H", "2i", 0.1977, 0.221, 0.5705], ["H", "2i", 0.1205, 0.8267, 0.367], ["H", "2i", 0.1722, 0.1673, 0.1567], ["H", "2i", 0.1781, 0.94, 0.0038], ["H", "2i", 0.2267, 0.1266, 0.8613], ["H", "2i", 0.2955, 0.8282, 0.8905], ["H", "2i", 0.3087, 0.6169, 0.5131], ["H", "2i", 0.3376, 0.5882, 0.038], ["H", "2i", 0.2975, 0.0111, 0.1892], ["H", "2i", 0.4338, 0.8385, 0.0228], ["H", "2i", 0.4135, 0.057, 0.5734], ["H", "2i", 0.522, 0.2961, 0.7322], ["O", "2i", 0.3225, 0.4874, 0.3951], ["O", "2i", 0.4871, 0.9686, 0.3597], ["O", "2i", 0.4767, 0.3501, 0.216], ["N", "2i", 0.1599, 0.7485, 0.6444], ["N", "2i", 0.3344, 0.6638, 0.5889], ["N", "2i", 0.3259, 0.0573, 0.4228], ["S", "2i", 0.4723, 0.5713, 0.6911]], "relaxed_in": "r²SCAN+rVV10", "starting_structure": "a measured one from the Crystallography Open Database"}, "ground_state": {"method": "r²SCAN+rVV10", "program": "dft", "energy_above_hull_meV_per_atom": 283, "band_gap_eV": 3.12, "magnetic_order": "none"}, "notes_on_the_results": {"notes": ["Spin–orbit coupling doesn't change the gap in r²SCAN on this structure, and so is taken not to change HSE06's.", "The remaining notes are on the crystal's structure and ground state.", "Its volume ends 10% smaller and its cell's c ends 8% shorter than in the measured structure from which it began. The calculation leaves out thermal and zero-point expansion."]}, "run_times": {"this_property": ["HSE06 single point with band energies (66 atoms, 12 k-points, bands at 5 k-points): 29 s on 32 vCPUs (Intel Xeon).", "r²SCAN single point, 2 runs (66 atoms): 5 s (20 k-points) and 15 s (72 k-points) on 16 vCPUs (AMD EPYC).", "r²SCAN single point with band energies, 3 runs (66 atoms, 20 k-points): from 13 s (bands at 15 k-points) to 59 s (bands at 76 k-points) on 16 vCPUs (Intel Xeon), summing to 2.0 min.", "r²SCAN+SOC single point with band energies (66 atoms, 20 k-points, with a search for the band edges over many further k-points): 61 s on 16 vCPUs (Intel Xeon).", "Together these used 69 vCPU-minutes.", "Of these, the runs added for a study of the band edges with spin–orbit coupling (methods run: r²SCAN, r²SCAN+SOC) used 53 vCPU-minutes.", "A calculation may also rest on runs that weren't added for it."]}}